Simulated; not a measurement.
{"formula": "Ba2Sr3Au2", "space_group": "C2/m", "property": "relaxed structure and formation energy", "method": {"name": "r²SCAN", "program": "dft", "known_error": "On layered and molecular crystals in our tests, it missed measured formation enthalpies by 0.09 eV per atom on average, and without dispersion forces made volumes 4% too large. Its competing phases and elements may have used any of our builds. Put on one zero, their energies agreed within 0.13 meV per atom in nine of ten, but about one magnetic run in fifty ended in another state."}, "notes": ["A learned potential took the relaxation's first steps, and DFT finished it. No distortion of lower symmetry was looked for, except any that an order of spins or orbitals brings, so the crystal may be unstable against one.", "The values with spin–orbit coupling rest on a further run, with no atom moved and the spins started along c. All the others leave it out.", "The hull is built from a list of measured and predicted phases of these elements, in the same method. Most of those were relaxed by a learned potential and then loosely by DFT, which in a few left the potential's cell as it was.", "In our tests the cohesive energies of 22 transition metals missed by 0.4 eV per atom on average, and a compound carries its elements' errors in proportion.", "The states at the Fermi level are averaged over about 0.1 eV.", "A label such as Sr1 counts that element's sites, in the structure's order.", "The formation energy is relative to bcc Ba, fcc Sr (ferromagnetic in r²SCAN, unlike the real metal; the moments lower that metal by about 8 meV per Sr atom) and fcc Au.", "Our list of phases has no other structure of this formula, so none was compared.", "r²SCAN can give a metal moments that are too large, or that the real one lacks, and can choose the wrong order."], "caution": "Some of these results are doubtful; see the notes after them.", "structure": {"cell": {"a": 14.618, "b": 4.353, "c": 10.779, "beta": 119.84}, "sites": [["Ba", "4i", 0.3229, 0, 0.2042], ["Sr", "2a", 0, 0, 0], ["Sr", "4i", 0.1206, 0, 0.424], ["Au", "4i", 0.3321, 0, 0.753]], "relaxed_in": "r²SCAN", "before_relaxation": {"source": "a calculated one from the Alexandria database", "space_group": "C2/m", "cell": {"a": 14.341, "b": 4.389, "c": 10.628, "beta": 117.62}, "sites": [["Ba", "4i", 0.3277, 0, 0.2028], ["Sr", "2a", 0, 0, 0], ["Sr", "4i", 0.1218, 0, 0.4291], ["Au", "4i", 0.3352, 0, 0.7583]]}}, "values": {"formation_energy_eV_per_atom": -0.492, "energy_above_hull_meV_per_atom": 15, "cohesive_energy_eV_per_atom": 2.82, "band_gap_eV": 0.0, "states_at_fermi_level_per_eV_per_atom": 0.71, "unenhanced_sommerfeld_coefficient_mJ_per_K2_per_mol_of_atoms": 1.67, "density_g_per_cm3": 5.2, "volume_Å3_per_atom": 42.5, "magnetic_order": "ferromagnetic", "kind_of_order_is_decided_in_this_method": false, "net_moment_μB_per_formula_unit": 0.4, "formation_energy_with_spin_orbit_eV_per_atom": -0.494, "band_gap_with_spin_orbit_eV": 0.0, "states_at_fermi_level_with_spin_orbit_per_eV_per_atom": 0.73, "dimensions_of_bonding": 2, "is_polar": false, "nearest_neighbours_Å": {"Sr–Au": 3.19, "Ba–Au": 3.33}, "neighbours": {"Ba": "2 Au at 3.33 Å (82° apart) and 5 Sr (1 at 4.10, 2 at 4.26 and 2 at 4.36 Å)", "Sr1": "4 Au at 3.37 Å, 2 Sr at 4.00 Å and 2 Ba at 4.10 Å", "Sr2": "3 Au (2 at 3.19 and 1 at 3.35 Å), 3 Sr (2 at 3.94 and 1 at 4.00 Å) and 4 Ba (2 at 4.26 and 2 at 4.36 Å) [2 more Sr at 4.35 Å]", "Au": "5 Sr (2 at 3.19, 1 at 3.35 and 2 at 3.37 Å) and 2 Ba at 3.33 Å"}, "lowest_mixture_of_other_formulas": [{"formula": "Sr7Au3", "space_group": "P6_3mc", "share_of_atoms": 0.476, "formation_energy_eV_per_atom": -0.537, "structure_is_from": "the Materials Project"}, {"formula": "Ba3Au", "space_group": "P6_322", "share_of_atoms": 0.381, "formation_energy_eV_per_atom": -0.436, "structure_is_from": "our own calculations"}, {"formula": "Sr2Au", "space_group": "Pbca", "share_of_atoms": 0.143, "formation_energy_eV_per_atom": -0.59, "structure_is_by_analogy": true}], "energy_above_that_mixture_meV_per_atom": 15}, "notes_on_the_results": {"notes": ["The strongest bonds, judged by their lengths, form layers, and the shortest contact between those is Ba–Sr at 4.36 Å.", "The relaxed crystal is itself among the listed phases, one from Alexandria.", "The magnetic order is undecided, since no order with opposed spins was tried.", "The Ba–Sr contact of 4.36 Å isn't counted as a bond, but is at most 5% longer than the mean of the bonds in the metals Ba and Sr, so the crystal's bonding may well be three-dimensional after all."]}, "run_times": {"relaxation_and_ground_state": ["The learned potential PET-MAD, first guess at the structure, which DFT may not use (7 atoms): 8 s on 4 vCPUs (AMD EPYC).", "r²SCAN single point, 4 runs (7 atoms): from 14 s (108 k-points, light settings) to 40 s (108 k-points, spin-polarised, light settings) on 4 vCPUs (AMD EPYC), summing to 2.1 min.", "r²SCAN relaxation, 4 runs (7 atoms): from 18 s (144 k-points, 6 steps) to 78 s (300 k-points, spin-polarised, 5 steps) on 16 vCPUs (AMD EPYC), summing to 3.0 min.", "r²SCAN single point with band energies (7 atoms, 300 k-points, bands at 232 k-points, spin-polarised): 53 s on 16 vCPUs (AMD EPYC).", "r²SCAN single point with density of states (7 atoms, 81 k-points, 648-point k-mesh for the density of states, spin-polarised): 27 s on 16 vCPUs (AMD EPYC).", "r²SCAN+SOC single point with density of states (7 atoms, 81 k-points, 648-point k-mesh for the density of states): 71 s on 16 vCPUs (AMD EPYC).", "Together these used 98 vCPU-minutes."]}}